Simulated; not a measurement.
{"formula": "Cu2Mg2(PO4)2(OH)2·5H2O", "space_group": "C2/c", "property": "altermagnetism and spin splitting", "method": {"name": "r²SCAN+U+rVV10 (U = 3 eV on Cu)", "program": "dft", "known_error": "Its classing of a given order agreed with a second analysis for all 137 antiferromagnets in our tests, and r²SCAN overstated the largest splitting by 40% in the one metal that we set against photoemission (Yang et al., arXiv:2405.12575)."}, "notes": ["These values belong to the calculated collinear order, which may well not be the real one, and another order would have others.", "The remaining notes are on the crystal's structure and ground state.", "In our tests on ten oxides and oxychlorides of divalent Cu, the gap in r²SCAN with a U missed measured ones by 0.4 eV on average, and was from 1.0 too narrow to 0.4 too wide.", "r²SCAN+U+rVV10 can choose the wrong magnetic order, or give one to a crystal that really has none."], "caution": "Some of these results are doubtful; see the notes after them.", "values": {"is_altermagnet": true, "largest_spin_moment_within_a_sphere_μB": 0.72, "wave_type": "d", "mean_splitting_in_the_top_1_eV_of_filled_states_eV": 0.011, "mean_splitting_in_the_bottom_1_eV_of_empty_states_eV": 0.003, "largest_splitting_in_those_filled_states_eV": 0.074, "is_clearly_below_other_sorts_of_order": false, "best_other_order_less_best_altermagnet_meV_per_magnetic_atom": 0.0}, "structure": {"cell": {"a": 22.181, "b": 5.003, "c": 10.449, "beta": 100.06}, "sites": [["Cu", "8f", 0.2454, 0.1514, 0.3678], ["Mg", "8f", 0.1206, 0.1557, 0.4663], ["H", "8f", 0.0048, 0.2141, 0.067], ["H", "8f", 0.0198, 0.4461, 0.3588], ["H", "8f", 0.0369, 0.1922, 0.7681], ["H", "8f", 0.0942, 0.067, 0.1698], ["H", "8f", 0.1047, 0.3174, 0.0888], ["H", "8f", 0.2296, 0.1063, 0.0694], ["P", "8f", 0.1555, 0.3262, 0.7731], ["O", "4e", 0, 0.6968, 0.25], ["O", "8f", 0.033, 0.2868, 0.4114], ["O", "8f", 0.0864, 0.1347, 0.0797], ["O", "8f", 0.114, 0.1083, 0.8137], ["O", "8f", 0.1363, 0.3951, 0.6289], ["O", "8f", 0.1582, 0.4257, 0.3571], ["O", "8f", 0.2134, 0.053, 0.5224], ["O", "8f", 0.2231, 0.2056, 0.786]], "relaxed_in": "r²SCAN+U+rVV10 (U = 3 eV on Cu)", "starting_structure": "a calculated one from the Materials Project"}, "ground_state": {"method": "r²SCAN+U+rVV10", "program": "dft", "energy_above_hull_meV_per_atom": 0, "magnetic_order": "antiferromagnetic"}, "notes_on_the_results": {"notes": ["In the calculated order, spins are parallel out to 2.91 Å, and opposed in all of the Cu–Cu pairs at 3.54 Å and in none at 4.86 Å. The real crystal's pattern can be another.", "It is an altermagnet, of d-wave type. No translation or inversion takes one spin's atoms to the other's, but a twofold rotation does. So the two spins' bands are split, with a sign that changes across two surfaces through Γ. Of the orders that were searched, the best that isn't an altermagnet lies within 0.5 meV per Cu of it, which is too close to rank. That compares the best order of each sort on the structure and k-points of the search's rougher runs, and so leaves out what each gains by relaxing. The two oppose about the same shares of the near pairs of spins, so a list of orders by those shares may show them as one. An order that alternates from cell to cell is no altermagnet. For each of the 5 distinct ways to double the cell, the one that is most like this order was also run, with no atom moved from this order's own relaxed structure. The lowest of those, which alternates across the (100) planes, lies within 0.5 meV per Cu of it, which is too close to rank. The energy that is given for the best other order counts the lowest of the doubled cells too.", "The splittings leave out spin–orbit coupling, and are between each band and the same band of the other spin at its k-point. A mean splitting is over a mesh of 251 k-points that is skewed to keep off the planes where symmetry allows no splitting. The largest splitting found in the top 1 eV of the filled states is 0.074 eV, between −0.61 and −0.54 eV from the valence top, at a point near k = (1, 0.11, −0.25). Bands are paired in order of energy, which understates a splitting where they cross. Here k is in the reciprocal axes of the conventional cell.", "The remaining notes are on the crystal's structure and ground state.", "The crystal's relaxation began in space group Cc with 66 atoms in the primitive cell, and ended within 0.03 Å of the higher symmetry of space group C2/c."]}, "run_times": {"this_property": ["r²SCAN+U+rVV10 single point with band energies (66 atoms, 80 k-points, bands at 125 k-points, spin-polarised): 4.7 min on 16 vCPUs (AMD EPYC).", "r²SCAN+U+rVV10 single point, 6 runs (spin-polarised): from 85 s (66 atoms, 48 k-points) to 2.0 min (132 atoms, 24 k-points) on 16 vCPUs (AMD EPYC), summing to 10 min.", "Together these used 4.0 vCPU-hours."]}}